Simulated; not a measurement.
{"fragment": "CHCHCHCH", "formula": "C4H4", "face": "C54-TiSi₂(111)", "about": "Part of a network of reactions for the thermal atomic layer deposition of TiSi2 on itself. The slab was cut from the crystal at rev-vdW-DF2's lattice (a = 4.805, b = 8.267, c = 8.541 Å), and is 6.9 Å thick, with its lowest 42% of atoms held and Si outermost. In rev-vdW-DF2 it had the lowest surface energy of 26 endings of 9 low-index faces that aren't polar, each in its smallest cell, at chemical potentials midway between those of the film's equilibria with its two neighbouring solids. In rev-vdW-DF2's tests of this slab with Cl, CO and an adatom, a finer k-mesh than the energies' moved an energy of adsorption by up to 0.01 eV (1.1%), a wider cell (where the site was the same) by 0.006 eV (0.5%), and more held layers by 0.04 eV (3.5%), where the percentages are of those energies' mean size. The film is taken to be this form of the crystal, though it may grow in another, or be amorphous.", "method": "Plane-wave PAW DFT. rev-vdW-DF2 made the structures and vibrations, from starts that learned potentials proposed, and r²SCAN+rVV10, optB88-vdW and RPBE are single points on those structures. optB88-vdW is close kin to rev-vdW-DF2, so their agreement shows little, and RPBE has no dispersion, so it binds large fragments too weakly. A star marks what is adsorbed. Each fragment is alone in its cell on a clean face, where a film that grows is crowded and rough. Energies are electronic, with no zero-point energy unless they say so. The slab is Ti24Si48, with its lowest 30 atoms held, in a cell of 1.36 nm² by 22.5 Å, with a dipole correction. Its k-mesh is 2×2 shifted for structures and 3×3 for energies, which are extrapolated from a Gaussian smearing of 0.2 eV. Each energy had a search for lower electronic states. rev-vdW-DF2's also tested for a magnet, and the other methods have spin only where it found one. Free molecules and solids were relaxed in rev-vdW-DF2 too, in cells and meshes of their own, and each method has one cutoff for them and the slab. Atoms count as bonded within 1.22 times the sum of their covalent radii plus 0.1 Å, and hollows of different stacking aren't told apart. Wavenumbers are with the slab held still, so by the reduced mass the stretch of a bond to one of its atoms is too low, by up to about half where that atom is much the lighter.", "search": "The learned potential PET-MAD relaxed 112 starts, which were made by docking it at random sites. It then tried 64 changes to the lowest. Another learned potential relaxed 144 more starts. DFT relaxed 5 of the proposed structures.", "known_errors": ["Against 9 binding energies of H, O and small molecules on Ru, Rh and Ir, derived from measurements, the mean absolute error was 0.33 eV (29% of the mean size) in rev-vdW-DF2, 0.49 (43%) in r²SCAN+rVV10, 0.33 (29%) in optB88-vdW and 0.29 (25%) in RPBE. In rev-vdW-DF2, all of them were too strong. RPBE's error is mostly that of NH₃ and two alkanes, which it binds too weakly or not at all. In rev-vdW-DF2, 7 differences between them of over 0.2 eV (0.61 on average) were 25% off, and 100% had the right sign. So rev-vdW-DF2 missed our pass mark (0.2 eV and 25%, with differences under 50% off and 85% right in sign). Trends between faces are barely tested. No measured case had a halogen, a precursor or a large ligand, or was on Mo or a compound.", "A random 75 early fragments were searched again, about three times as hard and from another seed. In rev-vdW-DF2 that found a state over 0.1 eV lower (3% of a mean formation energy) in 6 of them, by at most 0.8 eV. The larger ones among them had had about 50 to 65 starts on PET-MAD, where later ones have 112."], "formation_energy_eV": {"reaction": "4 CH4(g) → CHCHCHCH* + 6 H2(g)", "rev-vdW-DF2": 4.2, "r²SCAN+rVV10": 4.81, "optB88-vdW": 4.21, "RPBE": 5.66, "range": "1.46 eV, 31% of their mean size (0.61 eV without RPBE)", "signs": "agree"}, "in_rev-vdW-DF2": {"bonded": "C to 1 Si and 1 Ti (×2); C to 1 Ti (×2)", "bonds_to_the_slab_Å": {"C1–Si(s)": [1.86], "C1–Ti(s)": [2.53], "C3–Ti(s)": [2.41], "C5–Ti(s)": [2.39], "C7–Si(s)": [1.89], "C7–Ti(s)": [2.36]}, "own_bonds_Å": {"C1–H2": 1.09, "C1–C3": 1.43, "C3–H4": 1.09, "C3–C5": 1.42, "C5–H6": 1.09, "C5–C7": 1.41, "C7–H8": 1.09}, "bader_charge_e": -1.92, "bader_charges_e": {"C1": -0.93, "H2": 0.05, "C3": -0.14, "H4": 0.05, "C5": -0.12, "H6": 0.05, "C7": -0.9, "H8": 0.03}, "work_function_eV": {"clean": 4.68, "with_it": 4.44}, "d_band_centre_of_the_bonded_atoms_when_clean_eV": 1.13, "largest_move_of_a_slab_atom_Å": 0.71, "wavenumbers_cm-1": "110 215 251 316 370 498 525 688 760 784 793 864 911 997 1040 1067 1189 1209 1367 1390 3035 3066 3074 3084", "poses_and_their_eV_above_it_on_the_structures_mesh": [["C to 1 Si and 1 Ti (×2); C to 1 Ti (×2)", 0.0], ["C to 1 Si and 1 Ti; C to 1 Ti (×2); C to 2 Si and 1 Ti", 0.12], ["C to 2 Si and 1 Ti; C to 1 Ti (×2); C to 1 Si and 1 Ti", 0.12], ["C to 1 Si and 1 Ti; C to 2 Si and 1 Ti", 0.47], ["C to 1 Si and 2 Ti; H to 1 Ti; C to 1 Ti; C to 1 Si and 1 Ti", 0.51]], "structure_Å": "C1 0.00 0.00 1.00; H2 0.73 -0.80 1.11; C3 0.27 1.28 1.57; H4 1.21 1.54 2.05; C5 -0.85 2.15 1.57; H6 -0.83 3.12 2.08; C7 -1.98 1.65 0.89; H8 -2.92 2.21 0.93; Ti(s) -0.25 1.84 -0.72; Si(s) -1.77 -0.18 0.48"}, "run_times": ["a search for a fragment's poses with the learned potential PET-MAD (80 atoms): 692 s on 16 vCPUs (AMD EPYC).", "relaxations with a learned potential, and not DFT (80 atoms): 23 s on one shared H100.", "rev-vdW-DF2 relaxation of a slab, 6 runs (72 to 80 atoms): 25 to 174 s each on 16 vCPUs (AMD EPYC, Intel Xeon).", "rev-vdW-DF2 single point on a slab, with a search for lower electronic states, 3 runs (72 to 80 atoms): 15 to 269 s each on 16 vCPUs (AMD EPYC).", "r²SCAN+rVV10 single point on a slab, with a search for lower electronic states, 2 runs (72 to 80 atoms): 68 to 114 s each on 16 vCPUs (AMD EPYC).", "optB88-vdW single point on a slab, with a search for lower electronic states, 2 runs (72 to 80 atoms): 23 to 49 s each on 16 vCPUs (AMD EPYC).", "RPBE single point on a slab, with a search for lower electronic states, 2 runs (72 to 80 atoms): 31 to 40 s each on 16 vCPUs (AMD EPYC).", "rev-vdW-DF2 force constants of an adsorbate by finite differences in the DFT code, 2 runs (80 atoms): 244 to 362 s each on 16 vCPUs (AMD EPYC)."]}